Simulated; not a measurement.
{"series": "A free film of polar orthorhombic (Pca2₁) HfO2 with (001) faces, 3 layers of cations thick, at its crystal's own lattice", "what_changes": "what cancels the polarisation's bound charge", "about": "These values are gathered from the members' own records, and the series may have further members that aren't given here. A pair of members is compared in the methods that have both. The methods disagree on it if two put it in opposite orders, each by more than any stated margin, and it's otherwise too close to tell if one is within that margin. Signs are counted likewise. A percentage is null where the mean size is within the margin. Agreement between methods doesn't show that they're right.", "quantities": [{"quantity": "the film's gap, in eV", "methods_and_checks": [{"for": ["nothing"], "about": "Single points, in VASP unless another code is named, on r²SCAN+rVV10 structures that the learned potential PET-MAD searched, at 0 K with static nuclei. One-shot HSE06 is HSE06's energy and levels on r²SCAN+rVV10's orbitals, without self-consistency. The crystals' ionisation energies in HSE06, one-shot or self-consistent, against 9 from photoemission on oxides and GaN: 7% off on average (our mark is 10%), and 3 are too large in size; the changes between them are 71% off (mark 50%), and 24 of 27 go the right way. This missed our marks. A search with twice the effort, from another seed, found a lower form, by over 0.02 J/m², in 0 of 40 bare films that keep their phase. The largest gain was 0.00 J/m², or 0% of their mean surface energy. The records give the forms so found, but a film with no such start may have missed as much. One-shot gaps are wider than self-consistent ones by 10% in TiO2, 32% in CeO2, and within 5% of them in our other compounds that had both."}, {"for": ["1 × (F⁻ added on the polarisation's positive face and O replaced by F on its negative one)"], "about": "Single points, in VASP unless another code is named, on r²SCAN+rVV10 structures that the learned potential PET-MAD searched, at 0 K with static nuclei. One-shot HSE06 is HSE06's energy and levels on r²SCAN+rVV10's orbitals, without self-consistency. The crystals' ionisation energies in HSE06, one-shot or self-consistent, against 9 from photoemission on oxides and GaN: 7% off on average (our mark is 10%), and 3 are too large in size; the changes between them are 71% off (mark 50%), and 24 of 27 go the right way. This missed our marks. A search with twice the effort, from another seed, found a lower form, by over 0.02 J/m², in 3 of 34 films with an ending or moved ions that keep their phase. The largest gain was 0.09 J/m², or 8% of their mean surface energy. The records give the forms so found, but a film with no such start may have missed as much. One-shot gaps are wider than self-consistent ones by 10% in TiO2, 32% in CeO2, and within 5% of them in our other compounds that had both."}, {"for": ["1 × (OH⁻ added on the polarisation's positive face and H⁺ added on its negative one)"], "about": "Single points, in VASP unless another code is named, on r²SCAN+rVV10 structures that the learned potential PET-MAD searched, at 0 K with static nuclei. One-shot HSE06 is HSE06's energy and levels on r²SCAN+rVV10's orbitals, without self-consistency. The crystals' ionisation energies in HSE06, one-shot or self-consistent, against 9 from photoemission on oxides and GaN: 7% off on average (our mark is 10%), and 3 are too large in size; the changes between them are 71% off (mark 50%), and 24 of 27 go the right way. This missed our marks. A search with twice the effort, from another seed, found a lower form, by over 0.02 J/m², in 3 of 34 films with an ending or moved ions that keep their phase. The largest gain was 0.09 J/m², or 8% of their mean surface energy. The records give the forms so found, but a film with no such start may have missed as much. With hydrogen on the faces, the levels depend on which of several nearly tied arrangements is lowest. In 33 of our first 94 watered films with several forms, those within 0.1 eV of each other differed by over 0.5 eV in the vacuum's step, and by up to 1.9 eV, or 30% of an ionisation energy. One-shot gaps are wider than self-consistent ones by 10% in TiO2, 32% in CeO2, and within 5% of them in our other compounds that had both."}], "members": [{"member": "nothing", "note": "A film that we count as having left this phase is 0.84 J/m² lower in r²SCAN+rVV10. Its faces have over 11 μC/cm² of uncancelled charge. Any faces with which it leaves its phase are passed over, so its faces needn't be those that it has at other thicknesses.", "r²SCAN+rVV10": 2.2, "one-shot HSE06": 3.24, "HSE06": 3.02}, {"member": "1 × (F⁻ added on the polarisation's positive face and O replaced by F on its negative one)", "note": "The bare film that its change counts from is only metastable, 0.84 J/m² over one that has left the phase, in r²SCAN+rVV10.", "r²SCAN+rVV10": 3.71, "one-shot HSE06": 4.88, "HSE06": 4.75}, {"member": "1 × (OH⁻ added on the polarisation's positive face and H⁺ added on its negative one)", "note": "The bare film that its change counts from is only metastable, 0.84 J/m² over one that has left the phase, in r²SCAN+rVV10.", "r²SCAN+rVV10": 3.73, "one-shot HSE06": 4.92, "HSE06": 4.81}], "agreement": {"margin": 0.05, "all methods": {"on_each_member's_sign": {"agree": 3, "disagree": 0}, "on_each_pair's_order": {"agree": 2, "disagree": 0, "too_close_to_tell": 1}}, "one-shot HSE06 against r²SCAN+rVV10": {"on_each_member's_sign": {"agree": 3, "disagree": 0}, "on_each_pair's_order": {"agree": 2, "disagree": 0, "too_close_to_tell": 1}, "mean_difference": 1.13, "mean_absolute_difference_as_percent_of_the_mean_size": 35.3, "mean_absolute_difference_in_changes_between_members_as_percent_of_their_mean_size": 9.8}, "HSE06 against r²SCAN+rVV10": {"on_each_member's_sign": {"agree": 3, "disagree": 0}, "on_each_pair's_order": {"agree": 2, "disagree": 0, "too_close_to_tell": 1}, "mean_difference": 0.98, "mean_absolute_difference_as_percent_of_the_mean_size": 30.5, "mean_absolute_difference_in_changes_between_members_as_percent_of_their_mean_size": 17.0}}}, {"quantity": "the crystal's ionisation energy through the film's faces, as their mean, in eV", "methods_and_checks": [{"for": ["nothing"], "about": "Single points, in VASP unless another code is named, on r²SCAN+rVV10 structures that the learned potential PET-MAD searched, at 0 K with static nuclei. One-shot HSE06 is HSE06's energy and levels on r²SCAN+rVV10's orbitals, without self-consistency. The crystals' ionisation energies in HSE06, one-shot or self-consistent, against 9 from photoemission on oxides and GaN: 7% off on average (our mark is 10%), and 3 are too large in size; the changes between them are 71% off (mark 50%), and 24 of 27 go the right way. This missed our marks. A search with twice the effort, from another seed, found a lower form, by over 0.02 J/m², in 0 of 40 bare films that keep their phase. The largest gain was 0.00 J/m², or 0% of their mean surface energy. The records give the forms so found, but a film with no such start may have missed as much. One-shot gaps are wider than self-consistent ones by 10% in TiO2, 32% in CeO2, and within 5% of them in our other compounds that had both."}, {"for": ["1 × (F⁻ added on the polarisation's positive face and O replaced by F on its negative one)"], "about": "Single points, in VASP unless another code is named, on r²SCAN+rVV10 structures that the learned potential PET-MAD searched, at 0 K with static nuclei. One-shot HSE06 is HSE06's energy and levels on r²SCAN+rVV10's orbitals, without self-consistency. The crystals' ionisation energies in HSE06, one-shot or self-consistent, against 9 from photoemission on oxides and GaN: 7% off on average (our mark is 10%), and 3 are too large in size; the changes between them are 71% off (mark 50%), and 24 of 27 go the right way. This missed our marks. A search with twice the effort, from another seed, found a lower form, by over 0.02 J/m², in 3 of 34 films with an ending or moved ions that keep their phase. The largest gain was 0.09 J/m², or 8% of their mean surface energy. The records give the forms so found, but a film with no such start may have missed as much. One-shot gaps are wider than self-consistent ones by 10% in TiO2, 32% in CeO2, and within 5% of them in our other compounds that had both."}, {"for": ["1 × (OH⁻ added on the polarisation's positive face and H⁺ added on its negative one)"], "about": "Single points, in VASP unless another code is named, on r²SCAN+rVV10 structures that the learned potential PET-MAD searched, at 0 K with static nuclei. One-shot HSE06 is HSE06's energy and levels on r²SCAN+rVV10's orbitals, without self-consistency. The crystals' ionisation energies in HSE06, one-shot or self-consistent, against 9 from photoemission on oxides and GaN: 7% off on average (our mark is 10%), and 3 are too large in size; the changes between them are 71% off (mark 50%), and 24 of 27 go the right way. This missed our marks. A search with twice the effort, from another seed, found a lower form, by over 0.02 J/m², in 3 of 34 films with an ending or moved ions that keep their phase. The largest gain was 0.09 J/m², or 8% of their mean surface energy. The records give the forms so found, but a film with no such start may have missed as much. With hydrogen on the faces, the levels depend on which of several nearly tied arrangements is lowest. In 33 of our first 94 watered films with several forms, those within 0.1 eV of each other differed by over 0.5 eV in the vacuum's step, and by up to 1.9 eV, or 30% of an ionisation energy. One-shot gaps are wider than self-consistent ones by 10% in TiO2, 32% in CeO2, and within 5% of them in our other compounds that had both."}], "members": [{"member": "nothing", "note": "A film that we count as having left this phase is 0.84 J/m² lower in r²SCAN+rVV10. Its faces have over 11 μC/cm² of uncancelled charge. Any faces with which it leaves its phase are passed over, so its faces needn't be those that it has at other thicknesses."}, {"member": "1 × (F⁻ added on the polarisation's positive face and O replaced by F on its negative one)", "note": "The bare film that its change counts from is only metastable, 0.84 J/m² over one that has left the phase, in r²SCAN+rVV10.", "r²SCAN+rVV10": 7.59, "one-shot HSE06": 8.35, "HSE06": 8.34}, {"member": "1 × (OH⁻ added on the polarisation's positive face and H⁺ added on its negative one)", "note": "The bare film that its change counts from is only metastable, 0.84 J/m² over one that has left the phase, in r²SCAN+rVV10.", "r²SCAN+rVV10": 7.11, "one-shot HSE06": 7.87, "HSE06": 7.84}], "agreement": {"margin": 0.05, "all methods": {"on_each_member's_sign": {"agree": 2, "disagree": 0}, "on_each_pair's_order": {"agree": 1, "disagree": 0}}, "one-shot HSE06 against r²SCAN+rVV10": {"on_each_member's_sign": {"agree": 2, "disagree": 0}, "on_each_pair's_order": {"agree": 1, "disagree": 0}, "mean_difference": 0.76, "mean_absolute_difference_as_percent_of_the_mean_size": 10.3, "mean_absolute_difference_in_changes_between_members_as_percent_of_their_mean_size": 0.0}, "HSE06 against r²SCAN+rVV10": {"on_each_member's_sign": {"agree": 2, "disagree": 0}, "on_each_pair's_order": {"agree": 1, "disagree": 0}, "mean_difference": 0.74, "mean_absolute_difference_as_percent_of_the_mean_size": 10.1, "mean_absolute_difference_in_changes_between_members_as_percent_of_their_mean_size": 4.2}}}, {"quantity": "the mean surface stress, in N/m", "methods_and_checks": [{"for": ["nothing"], "about": "Single points, in VASP unless another code is named, on r²SCAN+rVV10 structures that the learned potential PET-MAD searched, at 0 K with static nuclei. One-shot HSE06 is HSE06's energy and levels on r²SCAN+rVV10's orbitals, without self-consistency. It hasn't been checked against measurements. A search with twice the effort, from another seed, found a lower form, by over 0.02 J/m², in 0 of 40 bare films that keep their phase. The largest gain was 0.00 J/m², or 0% of their mean surface energy. The records give the forms so found, but a film with no such start may have missed as much."}, {"for": ["1 × (F⁻ added on the polarisation's positive face and O replaced by F on its negative one)", "1 × (OH⁻ added on the polarisation's positive face and H⁺ added on its negative one)"], "about": "Single points, in VASP unless another code is named, on r²SCAN+rVV10 structures that the learned potential PET-MAD searched, at 0 K with static nuclei. One-shot HSE06 is HSE06's energy and levels on r²SCAN+rVV10's orbitals, without self-consistency. It hasn't been checked against measurements. A search with twice the effort, from another seed, found a lower form, by over 0.02 J/m², in 3 of 34 films with an ending or moved ions that keep their phase. The largest gain was 0.09 J/m², or 8% of their mean surface energy. The records give the forms so found, but a film with no such start may have missed as much."}], "members": [{"member": "nothing", "note": "A film that we count as having left this phase is 0.84 J/m² lower in r²SCAN+rVV10. Its faces have over 11 μC/cm² of uncancelled charge. Any faces with which it leaves its phase are passed over, so its faces needn't be those that it has at other thicknesses."}, {"member": "1 × (F⁻ added on the polarisation's positive face and O replaced by F on its negative one)", "note": "The bare film that its change counts from is only metastable, 0.84 J/m² over one that has left the phase, in r²SCAN+rVV10.", "r²SCAN+rVV10": 0.58}, {"member": "1 × (OH⁻ added on the polarisation's positive face and H⁺ added on its negative one)", "note": "The bare film that its change counts from is only metastable, 0.84 J/m² over one that has left the phase, in r²SCAN+rVV10.", "r²SCAN+rVV10": 0.53}]}, {"quantity": "the vacuum's level beside the polarisation's negative face, over that beside its positive one, in eV", "methods_and_checks": [{"for": ["nothing"], "about": "Single points, in VASP unless another code is named, on r²SCAN+rVV10 structures that the learned potential PET-MAD searched, at 0 K with static nuclei. One-shot HSE06 is HSE06's energy and levels on r²SCAN+rVV10's orbitals, without self-consistency. It hasn't been checked against measurements. A search with twice the effort, from another seed, found a lower form, by over 0.02 J/m², in 0 of 40 bare films that keep their phase. The largest gain was 0.00 J/m², or 0% of their mean surface energy. The records give the forms so found, but a film with no such start may have missed as much."}, {"for": ["1 × (F⁻ added on the polarisation's positive face and O replaced by F on its negative one)"], "about": "Single points, in VASP unless another code is named, on r²SCAN+rVV10 structures that the learned potential PET-MAD searched, at 0 K with static nuclei. One-shot HSE06 is HSE06's energy and levels on r²SCAN+rVV10's orbitals, without self-consistency. It hasn't been checked against measurements. A search with twice the effort, from another seed, found a lower form, by over 0.02 J/m², in 3 of 34 films with an ending or moved ions that keep their phase. The largest gain was 0.09 J/m², or 8% of their mean surface energy. The records give the forms so found, but a film with no such start may have missed as much."}, {"for": ["1 × (OH⁻ added on the polarisation's positive face and H⁺ added on its negative one)"], "about": "Single points, in VASP unless another code is named, on r²SCAN+rVV10 structures that the learned potential PET-MAD searched, at 0 K with static nuclei. One-shot HSE06 is HSE06's energy and levels on r²SCAN+rVV10's orbitals, without self-consistency. It hasn't been checked against measurements. A search with twice the effort, from another seed, found a lower form, by over 0.02 J/m², in 3 of 34 films with an ending or moved ions that keep their phase. The largest gain was 0.09 J/m², or 8% of their mean surface energy. The records give the forms so found, but a film with no such start may have missed as much. With hydrogen on the faces, the levels depend on which of several nearly tied arrangements is lowest. In 33 of our first 94 watered films with several forms, those within 0.1 eV of each other differed by over 0.5 eV in the vacuum's step, and by up to 1.9 eV, or 30% of an ionisation energy."}], "members": [{"member": "nothing", "note": "A film that we count as having left this phase is 0.84 J/m² lower in r²SCAN+rVV10. Its faces have over 11 μC/cm² of uncancelled charge. Any faces with which it leaves its phase are passed over, so its faces needn't be those that it has at other thicknesses.", "r²SCAN+rVV10": 2.63, "r²SCAN": 2.64, "PBEsol": 2.39, "LDA": 2.37}, {"member": "1 × (F⁻ added on the polarisation's positive face and O replaced by F on its negative one)", "note": "The bare film that its change counts from is only metastable, 0.84 J/m² over one that has left the phase, in r²SCAN+rVV10.", "r²SCAN+rVV10": 1.37, "r²SCAN": 1.37, "PBEsol": 1.27, "LDA": 1.26}, {"member": "1 × (OH⁻ added on the polarisation's positive face and H⁺ added on its negative one)", "note": "The bare film that its change counts from is only metastable, 0.84 J/m² over one that has left the phase, in r²SCAN+rVV10.", "r²SCAN+rVV10": 0.25, "r²SCAN": 0.25, "PBEsol": 0.19, "LDA": 0.17}], "agreement": {"margin": 0.05, "all methods": {"on_each_member's_sign": {"agree": 3, "disagree": 0}, "on_each_pair's_order": {"agree": 3, "disagree": 0}}, "r²SCAN against r²SCAN+rVV10": {"on_each_member's_sign": {"agree": 3, "disagree": 0}, "on_each_pair's_order": {"agree": 3, "disagree": 0}, "mean_difference": 0.00333, "mean_absolute_difference_as_percent_of_the_mean_size": 0.2, "mean_absolute_difference_in_changes_between_members_as_percent_of_their_mean_size": 0.4}, "PBEsol against r²SCAN+rVV10": {"on_each_member's_sign": {"agree": 3, "disagree": 0}, "on_each_pair's_order": {"agree": 3, "disagree": 0}, "mean_difference": -0.133, "mean_absolute_difference_as_percent_of_the_mean_size": 9.4, "mean_absolute_difference_in_changes_between_members_as_percent_of_their_mean_size": 7.6}, "LDA against r²SCAN+rVV10": {"on_each_member's_sign": {"agree": 3, "disagree": 0}, "on_each_pair's_order": {"agree": 3, "disagree": 0}, "mean_difference": -0.15, "mean_absolute_difference_as_percent_of_the_mean_size": 10.6, "mean_absolute_difference_in_changes_between_members_as_percent_of_their_mean_size": 7.6}}}, {"quantity": "the polar shift in the film's middle, as a percentage of the crystal's", "methods_and_checks": [{"for": ["nothing"], "about": "Single points, in VASP unless another code is named, on r²SCAN+rVV10 structures that the learned potential PET-MAD searched, at 0 K with static nuclei. One-shot HSE06 is HSE06's energy and levels on r²SCAN+rVV10's orbitals, without self-consistency. It hasn't been checked against measurements. A search with twice the effort, from another seed, found a lower form, by over 0.02 J/m², in 0 of 40 bare films that keep their phase. The largest gain was 0.00 J/m², or 0% of their mean surface energy. The records give the forms so found, but a film with no such start may have missed as much."}, {"for": ["1 × (F⁻ added on the polarisation's positive face and O replaced by F on its negative one)"], "about": "Single points, in VASP unless another code is named, on r²SCAN+rVV10 structures that the learned potential PET-MAD searched, at 0 K with static nuclei. One-shot HSE06 is HSE06's energy and levels on r²SCAN+rVV10's orbitals, without self-consistency. It hasn't been checked against measurements. A search with twice the effort, from another seed, found a lower form, by over 0.02 J/m², in 3 of 34 films with an ending or moved ions that keep their phase. The largest gain was 0.09 J/m², or 8% of their mean surface energy. The records give the forms so found, but a film with no such start may have missed as much."}, {"for": ["1 × (OH⁻ added on the polarisation's positive face and H⁺ added on its negative one)"], "about": "Single points, in VASP unless another code is named, on r²SCAN+rVV10 structures that the learned potential PET-MAD searched, at 0 K with static nuclei. One-shot HSE06 is HSE06's energy and levels on r²SCAN+rVV10's orbitals, without self-consistency. It hasn't been checked against measurements. A search with twice the effort, from another seed, found a lower form, by over 0.02 J/m², in 3 of 34 films with an ending or moved ions that keep their phase. The largest gain was 0.09 J/m², or 8% of their mean surface energy. The records give the forms so found, but a film with no such start may have missed as much. With hydrogen on the faces, the levels depend on which of several nearly tied arrangements is lowest. In 33 of our first 94 watered films with several forms, those within 0.1 eV of each other differed by over 0.5 eV in the vacuum's step, and by up to 1.9 eV, or 30% of an ionisation energy."}], "members": [{"member": "nothing", "note": "A film that we count as having left this phase is 0.84 J/m² lower in r²SCAN+rVV10. Its faces have over 11 μC/cm² of uncancelled charge. Any faces with which it leaves its phase are passed over, so its faces needn't be those that it has at other thicknesses.", "r²SCAN+rVV10": 45.0}, {"member": "1 × (F⁻ added on the polarisation's positive face and O replaced by F on its negative one)", "note": "The bare film that its change counts from is only metastable, 0.84 J/m² over one that has left the phase, in r²SCAN+rVV10.", "r²SCAN+rVV10": 119.0}, {"member": "1 × (OH⁻ added on the polarisation's positive face and H⁺ added on its negative one)", "note": "The bare film that its change counts from is only metastable, 0.84 J/m² over one that has left the phase, in r²SCAN+rVV10.", "r²SCAN+rVV10": 114.0}]}]}